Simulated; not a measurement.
{"formula": "K2Ti2S5", "space_group": "C2/c", "property": "effective masses", "method": {"name": "r²SCAN without spin–orbit coupling or phonons, as the bare bands' conductivity masses, averaged over each edge's carriers at 300 K", "program": "The DFT code and BoltzTraP2 26.3.1", "known_error": "In our tests against HSE06 with spin–orbit coupling, r²SCAN's mean masses were 8% off for the electrons of 12 semiconductors and 13% off for the holes of nine, which were mostly too light."}, "notes": ["A carrier's mass is the harmonic mean over directions.", "The distance to the next band is the least at one k-point, among the states within 0.1 eV of the edge.", "Coordinates of k are in the reciprocal axes of the conventional cell.", "The remaining notes are on the crystal's structure and ground state.", "The gap in r²SCAN is typically 20 to 30% too narrow, by our tests."], "values": {"electron_mass_mₑ": 1.7, "electron_masses_by_direction_mₑ": {"along b": 1.2, "at 3° from [10−1]": 1.4, "at 11° from [101]": 3.8}, "electron_density_of_states_mass_mₑ": 2.1, "effective_density_of_conduction_states_at_300_K_per_cm3": 7.5e+19, "conduction_bottom_at": "zone-boundary point k = (1, 0, 0)", "distance_to_the_next_conduction_band_eV": 0.07, "hole_mass_mₑ": 2.9, "hole_masses_by_direction_mₑ": {"at 4° from a": 1.9, "along b": 2.7, "at 4° from the normal to the ab plane": 6.9}, "hole_density_of_states_mass_mₑ": 6.3, "effective_density_of_valence_states_at_300_K_per_cm3": 4e+20, "valence_top_at": "Γ", "distance_to_the_next_valence_band_eV": 0.0}, "structure": {"cell": {"a": 10.448, "b": 7.449, "c": 11.816, "beta": 108.03}, "sites": [["K", "8f", 0.2135, 0.161, 0.3122], ["Ti", "8f", 0.0959, 0.3478, 0.9414], ["S", "4e", 0, 0.787, 0.25], ["S", "8f", 0.0165, 0.3738, 0.1078], ["S", "8f", 0.1934, 0.0558, 0.0352]], "relaxed_in": "r²SCAN", "starting_structure": "a calculated one from the Open Quantum Materials Database"}, "ground_state": {"method": "r²SCAN", "program": "dft", "energy_above_hull_meV_per_atom": 26, "magnetic_order": "none"}, "run_times": {"this_property": ["r²SCAN single point with band energies, 5 runs (18 atoms, 24 k-points): from 8 s (bands at 44 k-points) to 58 s (bands at 265 k-points) on 16 vCPUs, summing to 2.7 min.", "r²SCAN single point with band energies, 2 runs (18 atoms, 24 k-points): 19 s (bands at 19 k-points) and 22 s (bands at 2 k-points) on 4 vCPUs (Intel Xeon).", "BoltzTraP2, band interpolation and Boltzmann transport (18 atoms, 9 bands, 583 irreducible k-points): 21 s on 4 vCPUs (AMD EPYC).", "Together these used 47 vCPU-minutes."]}}